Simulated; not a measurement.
{"formula": "BaSr2CoF8", "space_group": "P2/m", "property": "magnetic ground state among collinear orders", "method": {"name": "r²SCAN+U (U = 2.3 eV on Co)", "program": "dft", "known_error": "On oxides and halides with a U in our tests, it told rightly whether a magnet has a net moment or is an antiferromagnet in 158 of 184, missed measured ordered moments by 0.3 μB on average, and gave an order to 10 of 11 that really have none. Its competing phases and elements may have used any of our builds. Put on one zero, their energies agreed within 0.13 meV per atom in nine of ten, but about one magnetic run in fifty ended in another state."}, "notes": ["The moments are spins alone, and a site's is that within a sphere whose radius is about 0.4 of its atom's shortest bond.", "In our tests on five chlorides and bromides, the gap in r²SCAN with a U was up to 1.5 eV too narrow. We have tested no fluoride, whose gap may be several eV too narrow."], "caution": "Some of these results are doubtful; see the notes after them.", "values": {"magnetic_order": "antiferromagnetic", "kind_of_order_is_decided_in_this_method": true, "net_moment_μB_per_formula_unit": 0.0, "site_moments_μB": {"Co": [2.66, -2.66]}, "list_of_orders": [{"order": "the ground state's order (spins opposed in all of the Co–Co pairs at 4.21 Å, all at 5.64 Å and all at 7.95 Å)", "energy_meV_per_magnetic_atom": -1.2}, {"order": "spins opposed in all of the Co–Co pairs at 4.21 Å, all at 5.64 Å and none at 7.95 Å", "energy_meV_per_magnetic_atom": -1.2}, {"order": "spins opposed in all of the Co–Co pairs at 4.21 Å, none at 5.64 Å and all at 7.95 Å", "energy_meV_per_magnetic_atom": -1.2}, {"order": "spins opposed in all of the Co–Co pairs at 4.21 Å, none at 5.64 Å and none at 7.95 Å", "energy_meV_per_magnetic_atom": -1.2}, {"order": "parallel spins", "energy_meV_per_magnetic_atom": 0}]}, "structure": {"cell": {"a": 4.215, "b": 7.946, "c": 5.637, "beta": 95.58}, "sites": [["Ba", "1a", 0, 0, 0], ["Sr", "2l", 0.5, 0.2692, 0.5], ["Co", "1b", 0, 0.5, 0], ["F", "2m", 0.4756, 0, 0.7299], ["F", "2n", 0.4183, 0.5, 0.2193], ["F", "4o", 0.0418, 0.2871, 0.7595]], "relaxed_in": "r²SCAN+U (U = 2.3 eV on Co)", "starting_structure": "a calculated one from the Alexandria database"}, "ground_state": {"method": "r²SCAN+U", "program": "dft", "energy_above_hull_meV_per_atom": 87}, "notes_on_the_results": {"notes": ["By their coarse meshes of k-points, the list's energies can be several meV off.", "Spins are opposed in all of the Co–Co pairs at 4.21 Å and in all at 5.64 Å. The spins form alternating (1 1 −1) layers, 3.2 Å apart.", "This is the lowest state found from nine collinear starts. The list's distances and energies, per Co, are from rougher runs with fewer k-points, on the structure relaxed from parallel spins. With the full k-points, and relaxed only where that promised a gain, this state lies 1.2 meV per Co below parallel spins. Relaxing this order promised next to no gain, so its structure is the one to which the parallel start relaxed. The list leaves out further states, from −0.1 up.", "The electrons with a U may settle in several states, and this is the lowest that a search found in this cell."]}}